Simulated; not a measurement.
{"formula": "Mn2Au3Zn", "space_group": "Cmmm", "property": "Bader charges", "method": {"name": "r²SCAN, with Bader's analysis of the density", "program": "our DFT code", "known_error": "In our tests on over 100 crystals, our DFT code's and VASP's mean charges of an element differed by 0.01 e in the median, and by about 0.3 e at most, in perchlorates, where our DFT code's match a calculation with all the electrons."}, "notes": ["Sites are numbered by element in the order of the structure's list, and are given only where an element's atoms differ by 0.05 e or more.", "A Bader charge is not an oxidation state: in a salt it's usually smaller, and in an alloy it also counts how the atoms share the space.", "Our own script averages the atoms' charges, and gives any maximum of the density on a bond between two like atoms of a non-metal or metalloid to those atoms.", "Electrons between the atoms, as in an electride, count as an atom's unless the density has a maximum there.", "The values leave out spin–orbit coupling.", "The remaining notes are on the crystal's structure and ground state.", "A non-collinear magnetic order, of which none was calculated, may be lower.", "r²SCAN can give a metal moments that are too large, or that the real one lacks, and can choose the wrong order.", "r²SCAN's large moments on Mn made several metals' volumes over 5% too large in our tests."], "values": {"mean_charges_e": {"Mn": 0.99, "Au": -0.85, "Zn": 0.57}, "charges_of_unlike_sites_e": {"Au1": -0.9, "Au2": -0.83}, "mean_basin_volumes_Å3": {"Mn": 11.2, "Au": 21.1, "Zn": 11.7}}, "structure": {"cell": {"a": 4.574, "b": 13.73, "c": 6.193}, "sites": [["Mn", "2a", 0, 0, 0], ["Mn", "2d", 0, 0, 0.5], ["Mn", "4i", 0, 0.3349, 0], ["Au", "4l", 0, 0.5, 0.2517], ["Au", "8n", 0, 0.1696, 0.2546], ["Zn", "4j", 0, 0.3374, 0.5]], "relaxed_in": "r²SCAN", "starting_structure": "a calculated one from the Alexandria database"}, "ground_state": {"method": "r²SCAN", "program": "our DFT code", "energy_above_hull_meV_per_atom": 6, "magnetic_order": "ferrimagnetic"}, "notes_on_the_results": {"notes": ["The remaining notes are on the crystal's structure and ground state.", "The crystal's relaxation began in space group P2/m with 12 atoms in the primitive cell, and ended within 0.03 Å of the higher symmetry of space group Cmmm."]}, "run_times": {"this_property": ["Our DFT code, r²SCAN single point with Bader charges (12 atoms, 432 k-points, spin-polarised): 2.1 min on 16 vCPUs (Intel Xeon)."]}}